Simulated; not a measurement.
{"formula": "CaCuGa2Al", "space_group": "I-4m2", "property": "plasma frequency and Fermi velocity", "method": {"name": "r²SCAN", "program": "The DFT code and BoltzTraP2 26.3.1", "known_error": "In our tests on 28 metals, its plasma frequencies missed the measured ones by 13% in the median and were mostly too high, most of all in the magnets Fe and FeSn, at 1.7 and 2.6 times the measured."}, "notes": ["BoltzTraP2 interpolated the bands from 525 irreducible k-points. The sums over the Fermi surface are at 300 K, without spin–orbit coupling. The plasma frequency is Drude's, unscreened. All electrons are taken to have one mean free path λ, which isn't calculated. Correlations that make electrons heavier are left out."], "values": {"plasma_frequency_eV": 5.6, "rms_fermi_velocity_1e5_m_per_s": 7.78, "resistivity_times_mean_free_path_1e-16_ohm_m2": 13.0, "lowest_plasma_frequency_eV": 5.04, "highest_plasma_frequency_eV": 5.86, "resistivity_times_mean_free_path_along_best_axis_1e-16_ohm_m2": 12.3, "resistivity_times_mean_free_path_along_worst_axis_1e-16_ohm_m2": 14.5}, "structure": {"cell": {"a": 4.078, "c": 11.016}, "sites": [["Ca", "2a", 0, 0, 0], ["Cu", "2c", 0, 0.5, 0.25], ["Ga", "4e", 0, 0, 0.3865], ["Al", "2d", 0, 0.5, 0.75]], "relaxed_in": "r²SCAN", "starting_structure": "a calculated one from the Alexandria database"}, "ground_state": {"method": "r²SCAN", "program": "dft", "energy_above_hull_meV_per_atom": 43, "magnetic_order": "none"}, "notes_on_the_results": {"notes": ["The plasma frequency is 5.86 eV in the ab plane and 5.04 along c, with a root mean square of 5.60. On their own k-mesh, these sums have 0.36 states per eV and atom at the Fermi level.", "The resistivity times λ is 12.3 × 10⁻¹⁶ Ω m² in the ab plane and 14.5 along c, with a harmonic mean of 13.0."]}, "run_times": {"this_property": ["r²SCAN single point with band energies, 4 runs (5 atoms, 512 k-points): from 15 s (bands at 89 k-points) to 29 s (bands at 320 k-points) on 4 vCPUs (AMD EPYC), summing to 94 s.", "r²SCAN single point with band energies (5 atoms, 512 k-points, bands at 525 k-points): 9 s on 16 vCPUs (AMD EPYC).", "BoltzTraP2, band interpolation and Boltzmann transport, 3 runs (5 atoms, 3 bands): from 8 s (89 irreducible k-points) to 9 s (525 irreducible k-points) on 4 vCPUs (AMD EPYC), summing to 25 s.", "Together these used 10 vCPU-minutes."]}}